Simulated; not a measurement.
{"formula": "CaNiRh2B", "space_group": "P4/mmm", "property": "plasma frequency and Fermi velocity", "method": {"name": "r²SCAN", "program": "The DFT code and BoltzTraP2 26.3.1", "known_error": "In our tests on 28 metals, its plasma frequencies missed the measured ones by 13% in the median and were mostly too high, most of all in the magnets Fe and FeSn, at 1.7 and 2.6 times the measured."}, "notes": ["BoltzTraP2 interpolated the bands from 270 irreducible k-points. The sums over the Fermi surface are at 300 K, without spin–orbit coupling. The plasma frequency is Drude's, unscreened. All electrons are taken to have one mean free path λ, which isn't calculated. Correlations that make electrons heavier are left out.", "These are the figures of the magnetic order that is given, and can change much with that order.", "The remaining notes are on the crystal's structure and ground state.", "r²SCAN can give a metal moments that are too large, or that the real one lacks, and can choose the wrong order."], "structure": {"cell": {"a": 4.17, "c": 3.977}, "sites": [["Ca", "1a", 0, 0, 0], ["Ni", "1c", 0.5, 0.5, 0], ["Rh", "2e", 0, 0.5, 0.5], ["B", "1d", 0.5, 0.5, 0.5]], "relaxed_in": "r²SCAN", "starting_structure": "a calculated one from the Alexandria database"}, "values": {"plasma_frequency_eV": 3.69, "rms_fermi_velocity_1e5_m_per_s": 3.73, "resistivity_times_mean_free_path_1e-16_ohm_m2": 15.3, "lowest_plasma_frequency_eV": 3.33, "highest_plasma_frequency_eV": 3.86, "resistivity_times_mean_free_path_along_best_axis_1e-16_ohm_m2": 14.1, "resistivity_times_mean_free_path_along_worst_axis_1e-16_ohm_m2": 18.5, "spin_polarisation_of_current_percent": -17}, "ground_state": {"method": "r²SCAN", "program": "dft", "energy_above_hull_meV_per_atom": 89, "magnetic_order": "ferromagnetic"}, "notes_on_the_results": {"notes": ["The plasma frequency is 3.86 eV in the ab plane and 3.33 along c, with a root mean square of 3.69.", "The resistivity times λ is 14.1 × 10⁻¹⁶ Ω m² in the ab plane and 18.5 along c, with a harmonic mean of 15.3.", "The mean plasma frequency is 2.38 eV for the majority spin and 2.82 eV for the minority spin, which add in squares. In these sums the two spins have 0.07 and 0.45 states per eV and atom, with root-mean-square velocities of 6.79 and 3.05 × 10⁵ m/s. With one relaxation time, the current's spin polarisation is 17%, in favour of the minority spin."]}, "run_times": {"this_property": ["r²SCAN single point with band energies (5 atoms, 1,458 k-points, bands at 112 k-points, spin-polarised): 23 s on 4 vCPUs (AMD EPYC).", "r²SCAN single point with band energies, 2 runs (5 atoms, 1,458 k-points, spin-polarised): 9 s (bands at 320 k-points) and 11 s (bands at 270 k-points) on 16 vCPUs (AMD EPYC).", "BoltzTraP2, band interpolation and Boltzmann transport, 2 runs (5 atoms, 11 bands): 8 s (112 irreducible k-points) and 9 s (270 irreducible k-points) on 4 vCPUs (Intel Xeon).", "Together these used 8.0 vCPU-minutes."]}}